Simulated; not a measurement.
{"formula": "CdAs2", "space_group": "Pna2_1", "property": "relaxed structure and formation energy", "method": {"name": "r²SCAN+rVV10", "program": "dft", "known_error": "On compounds with a large volume per atom in our tests, it missed measured formation enthalpies by 0.06 eV per atom and volumes by 1.7% on average. Its competing phases and elements may have used any of our builds. Put on one zero, their energies agreed within 0.13 meV per atom in nine of ten, but about one magnetic run in fifty ended in another state."}, "notes": ["A learned potential took the relaxation's first steps, and DFT finished it. No distortion of lower symmetry was looked for, except any that an order of spins or orbitals brings, so the crystal may be unstable against one.", "The hull is built from a list of measured and predicted phases of these elements, in the same method. Most of those were relaxed by a learned potential and then loosely by DFT, which in a few left the potential's cell as it was.", "A label such as As1 counts that element's sites, in the structure's order.", "The formation energy is relative to hcp Cd and grey As.", "The gap in r²SCAN+rVV10 is typically 20 to 30% too narrow, by our tests."], "structure": {"cell": {"a": 10.315, "b": 5.673, "c": 5.546}, "sites": [["Cd", "4a", 0.1514, 0.1091, 0], ["As", "4a", 0.0061, 0.7428, 0.1541], ["As", "4a", 0.1292, 0.434, 0.3407]], "relaxed_in": "r²SCAN+rVV10", "before_relaxation": {"source": "a calculated one from the Alexandria database", "space_group": "Pna2_1", "cell": {"a": 10.495, "b": 5.774, "c": 5.647}, "sites": [["Cd", "4a", 0.151, 0.1098, 0], ["As", "4a", 0.0064, 0.7421, 0.1555], ["As", "4a", 0.1291, 0.4334, 0.3418]]}}, "values": {"formation_energy_eV_per_atom": -0.108, "energy_above_hull_meV_per_atom": 24, "cohesive_energy_eV_per_atom": 2.59, "band_gap_eV": 1.24, "gap_is_direct": false, "least_direct_gap_eV": 1.26, "density_g_per_cm3": 5.37, "volume_Å3_per_atom": 27.05, "magnetic_order": "none", "dimensions_of_bonding": 3, "is_polar": true, "nearest_neighbours_Å": {"As–As": 2.4, "Cd–As": 2.63}, "neighbours": {"Cd": "4 As (1 at 2.63, 2 at 2.65 and 1 at 2.70 Å) [CdAs₄ tetrahedron, angles 98 to 125°]", "As1": "2 As at 2.40 and 2.44 Å and 2 Cd at 2.65 and 2.70 Å", "As2": "2 As at 2.40 and 2.44 Å and 2 Cd at 2.63 and 2.65 Å"}, "lowest_mixture_of_other_formulas": [{"formula": "CdAs4", "space_group": "P2_1/c", "share_of_atoms": 0.556, "formation_energy_eV_per_atom": -0.074, "structure_is_by_analogy": true}, {"formula": "CdAs", "space_group": "Pbca", "share_of_atoms": 0.444, "formation_energy_eV_per_atom": -0.146, "structure_is_from": "the Materials Project"}], "energy_above_that_mixture_meV_per_atom": -2}, "measured": ["Measured on CdAs2 (tetragonal, I4122): band gap 1.0 eV.", "Measured on CdAs2 (I4122): density 5.8 g/cm³ (directly measured).", "Measured on CdAs2 (tetragonal, I4122): density 5.88 g/cm³.", "Measured on CdAs2 (tetragonal, I4122): formation enthalpy -17.5 kJ/mol (298 K).", "Measured on CdAs2 (I4122): formation enthalpy -18 kJ/mol.", "Measured on CdAs2 (I4122): formation enthalpy -0.0607 eV/atom (298 K)."], "notes_on_the_results": {"notes": ["Through its 4 As, Cd shares corners with 4 Cd (Cd–As–Cd 109 to 115°).", "The crystal lies 24 meV per atom above another structure of this formula, one from the Materials Project in space group I4_122. That structure has a formation energy of −0.132 eV per atom and 24.9 Å³ per atom, and is listed with 6 atoms in its primitive cell. On its own mesh of k-points, that structure's gap is 0.6 eV in r²SCAN+rVV10 (a full calculation, which looks between those k-points, may find it up to 1 eV narrower, or closed). The Materials Project or the COD lists a sample in that space group.", "The relaxed crystal is itself among the listed phases, one built by analogy with a form of CdP₂.", "No moments survive from a start with parallel spins.", "The band gap is indirect, from a point near k = (0, 0, 0.22) to the zone-boundary point k = (0.5, 0.5, 0.5). The least direct gap lies at the zone-boundary point k = (0.5, 0.5, 0.5). Here k is in the reciprocal axes of the conventional cell."]}, "run_times": {"relaxation_and_ground_state": ["The learned potential PET-MAD, first guess at the structure, which DFT may not use (12 atoms): 11 s on 4 vCPUs (AMD EPYC).", "r²SCAN+rVV10 single point, 2 runs (12 atoms): 34 s (36 k-points, spin-polarised) and 34 s (120 k-points) on 4 vCPUs (AMD EPYC).", "r²SCAN+rVV10 relaxation (12 atoms, 36 k-points, 5 steps): 11 s on 16 vCPUs (AMD EPYC).", "r²SCAN+rVV10 single point with band energies, 2 runs (12 atoms, 36 k-points): 12 s (bands at 43 k-points) and 15 s (bands at 74 k-points) on 16 vCPUs (AMD EPYC).", "r²SCAN+rVV10 single point with band energies, 2 runs (12 atoms, 36 k-points): 15 s (bands at 4 k-points) and 22 s (bands at 20 k-points) on 4 vCPUs (AMD EPYC).", "Together these used 18 vCPU-minutes."]}}